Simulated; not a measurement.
{"formula": "Y3In", "space_group": "P6_3/mmc", "property": "electric field gradients and quadrupole couplings", "method": {"name": "r²SCAN", "program": "dft", "known_error": "In our tests on 74 crystals, none a known magnet or with a U, 83 quadrupole couplings lay typically 10% from the measured ones, but small ones can be far off, and in four salts with nearly degenerate d orbitals Fe's Mössbauer splittings were mostly 1.6 to 3 times too large."}, "notes": ["The gradients are for atoms at rest. Vzz is the tensor's principal value of largest size. A coupling is the size of eQVzz/h, for the isotope's tabulated quadrupole moment Q (Stone, IAEA, INDC(NDS)-0833, 2021).", "Spin–orbit coupling is left out, which can move the gradients at and beside In. In our tests it moved some heavy elements' by next to nothing, and Bi's in Bi₂Se₃ by over half.", "The gradients are those of the magnetic state, whose order, uneven filling of the orbitals or slight distortion can give a site a gradient or an asymmetry that the structure's symmetry forbids. Where it makes a site's atoms differ, the largest is given. An NQR line leaves out the hyperfine field of that order, which would split it.", "The remaining notes are on the crystal's structure and ground state.", "r²SCAN can give a metal moments that are too large, or that the real one lacks, and can choose the wrong order."], "caution": "Some of these results are doubtful; see the notes after them.", "values": {"sites": {"Y": {"Vzz_1e21_V_per_m2": 0.9, "asymmetry": 0.62}, "In": {"Vzz_1e21_V_per_m2": 0.87, "asymmetry": 0.0, "Vzz_axis": "along c", "isotope": "115In", "quadrupole_coupling_size_MHz": 16.3, "highest_NQR_line_MHz": 2.71}}}, "structure": {"cell": {"a": 6.908, "c": 5.647}, "sites": [["Y", "6h", 0.8287, 0.6574, 0.25], ["In", "2c", "1/3", "2/3", 0.25]], "relaxed_in": "r²SCAN", "starting_structure": "a calculated one from the Materials Project"}, "ground_state": {"method": "r²SCAN", "program": "dft", "energy_above_hull_meV_per_atom": 20, "magnetic_order": "ferromagnetic"}, "notes_on_the_results": {"notes": ["By Löwdin's projections, In's p orbital along the axis of Vzz holds 0.90 electrons, and the two across it 0.92 each on average. These counts move charge from anions to cations, so they compare only between sites with like neighbours, and to about 0.03 electron. In our tests an imbalance of under 0.2 electron followed the gradient poorly.", "At Y, a coarser mesh of k-points may change the gradient by up to a quarter, or by 0.04 × 10²¹ V/m² where it is small.", "The remaining notes are on the crystal's structure and ground state.", "Learned potentials relaxed some other structures of this formula and put them higher, and DFT didn't calculate them, so one may still be lower."]}, "run_times": {"this_property": ["r²SCAN single point with electric field gradients, 2 runs (8 atoms, spin-polarised): 25 s (891 k-points) and 48 s (2,160 k-points) on 16 vCPUs (AMD EPYC).", "r²SCAN single point (8 atoms, 576 k-points, spin-polarised): 77 s on 4 vCPUs (AMD EPYC).", "Together these used 25 vCPU-minutes."]}}